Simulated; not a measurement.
{"material": "amorphous B₀.₆Si₀.₄O₁.₇ on monolayer MoS₂", "family": "amorphous insulators on monolayer channels", "design": {"channel": "MoS2", "host": "B", "guest": "Si", "share": 0.4, "nitrogen": 0}, "what": "one periodic stack of amorphous B₀.₆Si₀.₄O₁.₇ and monolayer MoS₂, with two interfaces", "formula": "Mo12B30H8O89S24Si20", "method": "A stack is periodic, with one perfect trigonal prismatic sheet of 12 formula units between the two faces of a film of the insulator. The film was melted and quenched alone by the learned potential PET-MAD, with every mass set to 25 u, and four hydrogens on each face, which extra anions balance (two H₂O in an oxide). Restraints kept it within 21 Å, the anions apart, and each hydrogen on an anion near its face. That potential, with D3's dispersion, laid the sheet on the film and set the stack's height. Then r²SCAN+rVV10 relaxed its atoms for up to about eight steps at Γ, and r²SCAN at one other k-point lined up the sheet and the film's middle by the potentials at their atoms. The insulator's edges are medians over 6 cells of the glass alone, which PET-MAD quenched and r²SCAN relaxed. They are from PBE0 with 1/ε∞ of exact exchange, in one snapshot of PET-MAD's zero-point and 300 K vibrations. The sheet is cut from the 2H crystal, as r²SCAN+rVV10 relaxes that. Its edges are the free sheet's in HSE06, each moved as spin–orbit coupling moves r²SCAN's. The code is our DFT code, but for the crystal, the spin–orbit shifts and the glass's ε∞, which are VASP's. VASP is version 6.6.1, in our patched build r9 for the channel, and its unpatched build for the permittivity. Stacks and cells of the glass are tested by their structures, with limits of our own, and those that fail are left out of the means. A stack fails if its film flew apart in the melt, if its film is polarised, if it holds a molecule of N₂, or if it partly crystallised. A cell of the glass fails for either of the last two reasons, and also counts as partly crystallised if neighbouring cations' bond-order vectors q₆ overlap by over 0.5 on average. One with a bond between two anions is also run in r²SCAN on 2×2×2 k-points, and fails unless it has a gap of at least 0.5 eV there. Any that fail several tests are counted under only one. The method's own check against measurements was made without these tests. A film counts as polarised if its ions' formal charges, such as −2 for O, add up to a dipole of over 15 e Å, or if its potential varies by over 1 eV with depth. That potential is r²SCAN's at the atoms, less the bulk glass's, averaged over each of six layers 3 Å deep, and without the part that the two surfaces share in the median of this design's films.", "check_against_measurements": {"summary": "This method failed its check, against 20 barriers for holes by photoemission on MoS₂ and WS₂ of one or more layers. A change of insulator was 1.31 eV off (root mean square), where 0.5 was allowed and predicting no change gives 1.28. The values were 1.0 eV off, and the worst, one each of TiO₂ and ZnO, 2.5 eV. Three changes of channel on silica were 0.95 eV off, against 0.57. Six conduction edges by internal photoemission were from 0.4 eV too low to 1.4 eV too high. These figures are from before hydrogen was tethered to the anions in the melt. The channel's gap, which the barrier for electrons subtracts, is unchecked, as are the density, the permittivity and the bonds.", "properties": {}}, "caveats": ["A stack has a gap if r²SCAN gives it over 0.3 eV at its one k-point. The others are averaged in, and the mean is unsound if they are the majority.", "By our own rule, a cell is partly crystallised if its cations' strongest Bragg peak is over half a perfect crystal's. Glassy ones have 0.15 to 0.4 of it, and some lie between.", "The hybrid's gaps of these glasses can miss those of real films by about 2 eV either way. Silica's is 9.9 eV against a measured 8.9 (Afanas'ev and Stesmans, 2000).", "The quick quench leaves defects in some films, such as molecules of water, or silicon with under four anions."], "caution": "Some of these results are doubtful; see the notes after them.", "this_stack": {"electron_barrier_ev": 3.3, "hole_barrier_ev": 5.102, "r2scan_gap_at_one_k_point_ev": 2.131}, "mean_of_all_stacks": {"electron_barrier_ev": 3.651, "hole_barrier_ev": 4.749, "percent_with_a_gap": 100.0}, "stacks_in_the_mean": "10 of 16", "partly_crystallised": false, "strongest_bragg_peak_of_the_cations": 0.171, "closest_pair_across_without_hydrogen": {"atoms": "S–O", "angstrom": 3.16}, "hydrogens_on_no_anion": 0, "oxygens_with_two_or_more_hydrogens": 0, "silicons_with_under_four_anions": 0, "quench_ps": 13.8, "structure_from_learned_potential": {"lattice_angstrom": [[11.0, 0.0, 0.0], [-5.5, 9.526, 0.0], [0.0, 0.0, 28.905]], "sites_fractional": [["Mo", 0.1691, 0.6712, 0.0569], ["S", 0.8357, 0.3372, 0.003], ["S", 0.8363, 0.3383, 0.1105], ["Mo", 0.336, 0.0042, 0.0569], ["S", 0.0034, 0.6709, 0.0029], ["S", 0.0024, 0.6709, 0.1106], ["Mo", 0.17, 0.1708, 0.0565], ["S", 0.8381, 0.8375, 0.0033], ["S", 0.8373, 0.8383, 0.1098], ["Mo", 0.3356, 0.5039, 0.0563], ["S", 0.0032, 0.1708, 0.0029], ["S", 0.0034, 0.1711, 0.1102], ["Mo", 0.5023, 0.8383, 0.0565], ["S", 0.1692, 0.5051, 0.0028], ["S", 0.1695, 0.5043, 0.1105], ["Mo", 0.5033, 0.3372, 0.0564], ["S", 0.1702, 0.0043, 0.003], ["S", 0.1695, 0.005, 0.1106], ["Mo", 0.6697, 0.6703, 0.0564], ["S", 0.3364, 0.3373, 0.0027], ["S", 0.3365, 0.3381, 0.1102], ["Mo", 0.8366, 0.0047, 0.0565], ["S", 0.5032, 0.6719, 0.0028], ["S", 0.5018, 0.6709, 0.1097], ["Mo", 0.6695, 0.1712, 0.0569], ["S", 0.335, 0.8377, 0.0032], ["S", 0.3359, 0.8378, 0.1107], ["Mo", 0.8363, 0.5041, 0.0566], ["S", 0.5031, 0.1701, 0.003], ["S", 0.503, 0.1715, 0.1106], ["Mo", 0.0044, 0.8377, 0.0567], ["S", 0.6702, 0.5041, 0.0026], ["S", 0.6698, 0.5041, 0.1103], ["Mo", 0.0026, 0.3376, 0.0566], ["S", 0.6697, 0.0058, 0.0032], ["S", 0.6699, 0.0044, 0.1105], ["Si", 0.8474, 0.5191, 0.2715], ["O", 0.2565, 0.8601, 0.544], ["Si", 0.5596, 0.766, 0.7165], ["O", 0.5444, 0.0792, 0.5555], ["O", 0.9225, 0.1667, 0.4161], ["B", 0.6039, 0.4365, 0.38], ["O", 0.1129, 0.8411, 0.7668], ["O", 0.5606, 0.4682, 0.6374], ["B", 0.0431, 0.5049, 0.8186], ["B", 0.2328, 0.8222, 0.355], ["Si", 0.991, 0.0786, 0.4381], ["B", 0.3982, 0.2312, 0.3331], ["B", 0.4236, 0.9061, 0.709], ["O", 0.6442, 0.7088, 0.5894], ["O", 0.0041, 0.5948, 0.4625], ["O", 0.9792, 0.8961, 0.3014], ["O", 0.2006, 0.0318, 0.7139], ["O", 0.6814, 0.901, 0.744], ["B", 0.4293, 0.3599, 0.6474], ["O", 0.924, 0.7101, 0.4008], ["B", 0.3991, 0.2199, 0.5151], ["O", 0.8834, 0.6708, 0.796], ["O", 0.931, 0.4597, 0.6928], ["O", 0.6908, 0.4431, 0.4167], ["O", 0.8798, 0.3547, 0.4799], ["B", 0.0119, 0.9214, 0.5864], ["O", 0.4917, 0.3205, 0.3651], ["O", 0.1612, 0.3965, 0.5069], ["O", 0.3295, 0.0964, 0.229], ["O", 0.9779, 0.8178, 0.702], ["O", 0.5029, 0.6474, 0.893], ["O", 0.4594, 0.8361, 0.5519], ["O", 0.6882, 0.978, 0.5767], ["O", 0.7519, 0.3017, 0.5506], ["O", 0.6543, 0.6252, 0.7903], ["Si", 0.738, 0.9313, 0.7969], ["O", 0.7229, 0.5252, 0.2452], ["O", 0.8935, 0.9317, 0.5883], ["O", 0.4807, 0.5019, 0.2549], ["O", 0.2542, 0.6573, 0.5196], ["B", 0.6111, 0.2183, 0.5446], ["Si", 0.1538, 0.5073, 0.5422], ["B", 0.4461, 0.9076, 0.3053], ["O", 0.2603, 0.1901, 0.337], ["O", 0.3277, 0.0872, 0.4972], ["O", 0.7148, 0.7442, 0.2802], ["B", 0.3905, 0.0759, 0.2667], ["O", 0.0114, 0.3222, 0.8992], ["O", 0.2554, 0.4081, 0.8904], ["O", 0.7029, 0.1488, 0.3117], ["O", 0.4944, 0.4077, 0.8937], ["O", 0.8217, 0.6759, 0.6431], ["O", 0.9313, 0.2521, 0.2141], ["Si", 0.3654, 0.1145, 0.7], ["Si", 0.66, 0.6379, 0.6366], ["O", 0.651, 0.5762, 0.3671], ["Si", 0.576, 0.816, 0.886], ["O", 0.4068, 0.9, 0.757], ["O", 0.3618, 0.8444, 0.3425], ["O", 0.9586, 0.6672, 0.2935], ["B", 0.8073, 0.2823, 0.3197], ["O", 0.4007, 0.9935, 0.6825], ["O", 0.9316, 0.3099, 0.338], ["B", 0.0206, 0.7134, 0.7871], ["O", 0.483, 0.8781, 0.9067], ["B", 0.7779, 0.8161, 0.4704], ["O", 0.9353, 0.2458, 0.7345], ["O", 0.8695, 0.9172, 0.441], ["O", 0.3337, 0.2979, 0.5167], ["O", 0.4686, 0.1901, 0.7445], ["O", 0.3916, 0.9789, 0.8376], ["Si", 0.1796, 0.3523, 0.6171], ["O", 0.1117, 0.0946, 0.4015], ["B", 0.8723, 0.3753, 0.5266], ["O", 0.1054, 0.8601, 0.4692], ["O", 0.66, 0.6868, 0.1932], ["Si", 0.0586, 0.7357, 0.432], ["Si", 0.1714, 0.26, 0.5214], ["Si", 0.7582, 0.6161, 0.4122], ["O", 0.9914, 0.4653, 0.5506], ["Si", 0.842, 0.2367, 0.7797], ["O", 0.8388, 0.862, 0.8033], ["B", 0.9318, 0.3617, 0.2221], ["B", 0.1769, 0.2003, 0.3696], ["B", 0.9475, 0.7881, 0.6563], ["O", 0.5339, 0.2785, 0.5307], ["O", 0.4635, 0.819, 0.6902], ["O", 0.72, 0.6792, 0.4569], ["O", 0.4109, 0.9627, 0.2689], ["B", 0.5658, 0.9689, 0.5621], ["O", 0.8171, 0.0103, 0.3091], ["B", 0.0275, 0.8053, 0.3079], ["O", 0.0618, 0.1353, 0.4882], ["O", 0.1873, 0.7682, 0.398], ["B", 0.098, 0.8993, 0.7271], ["O", 0.4443, 0.1745, 0.301], ["O", 0.05, 0.3037, 0.6525], ["Si", 0.9371, 0.3113, 0.6842], ["O", 0.7268, 0.8895, 0.9128], ["O", 0.8194, 0.0982, 0.8072], ["B", 0.3969, 0.9452, 0.7975], ["O", 0.6252, 0.7099, 0.679], ["O", 0.1538, 0.3125, 0.3688], ["B", 0.3249, 0.7877, 0.5385], ["O", 0.7721, 0.2464, 0.6666], ["O", 0.2139, 0.4985, 0.5927], ["O", 0.5704, 0.906, 0.3048], ["O", 0.1337, 0.2337, 0.5767], ["O", 0.158, 0.8588, 0.3264], ["Si", 0.4178, 0.4894, 0.873], ["Si", 0.1961, 0.9413, 0.5144], ["B", 0.5155, 0.5892, 0.7868], ["O", 0.0464, 0.8681, 0.6236], ["O", 0.9324, 0.4777, 0.232], ["B", 0.7933, 0.722, 0.7956], ["O", 0.603, 0.851, 0.8307], ["Si", 0.6423, 0.6155, 0.2438], ["B", 0.6991, 0.0222, 0.3088], ["O", 0.7411, 0.8484, 0.5111], ["O", 0.0956, 0.9671, 0.5485], ["O", 0.4677, 0.6391, 0.7523], ["O", 0.0754, 0.6322, 0.8002], ["O", 0.6802, 0.3696, 0.7108], ["B", 0.1362, 0.4111, 0.8788], ["O", 0.1428, 0.507, 0.8472], ["Si", 0.8466, 0.9018, 0.2795], ["B", 0.6127, 0.259, 0.7415], ["B", 0.971, 0.461, 0.4516], ["O", 0.9239, 0.3816, 0.8079], ["O", 0.3157, 0.3785, 0.6455], ["O", 0.7851, 0.3907, 0.3076], ["O", 0.4074, 0.2295, 0.6595], ["O", 0.6855, 0.2115, 0.7671], ["Si", 0.0093, 0.3066, 0.3848], ["O", 0.4196, 0.495, 0.8169], ["Si", 0.738, 0.8637, 0.5664], ["B", 0.7871, 0.3684, 0.6875], ["O", 0.8765, 0.9568, 0.2259], ["O", 0.0328, 0.4416, 0.4139], ["H", 0.4142, 0.5342, 0.254], ["H", 0.7296, 0.7861, 0.1928], ["H", 0.9051, 0.0546, 0.2203], ["H", 0.3011, 0.0227, 0.2065], ["H", 0.4666, 0.3167, 0.881], ["H", 0.4435, 0.9167, 0.8844], ["H", 0.7704, 0.8333, 0.9168], ["H", 0.0162, 0.2573, 0.9204]]}, "structure_after_r2scan": {"lattice_angstrom": [[11.0, 0.0, 0.0], [-5.5, 9.526, 0.0], [0.0, 0.0, 28.905]], "sites_fractional": [["Mo", 0.1879, 0.6763, 0.0582], ["S", 0.8541, 0.3429, 0.0044], ["S", 0.8548, 0.3435, 0.1124], ["Mo", 0.3545, 0.0096, 0.0581], ["S", 0.0212, 0.6762, 0.0041], ["S", 0.0214, 0.6765, 0.1123], ["Mo", 0.1878, 0.1761, 0.0578], ["S", 0.8549, 0.8427, 0.0041], ["S", 0.854, 0.8422, 0.112], ["Mo", 0.3539, 0.5093, 0.0579], ["S", 0.0206, 0.1761, 0.004], ["S", 0.0212, 0.1756, 0.1119], ["Mo", 0.5213, 0.8442, 0.0579], ["S", 0.1872, 0.5095, 0.004], ["S", 0.1878, 0.5094, 0.1122], ["Mo", 0.5212, 0.3431, 0.0582], ["S", 0.1879, 0.0092, 0.004], ["S", 0.1878, 0.0098, 0.1121], ["Mo", 0.6879, 0.676, 0.0579], ["S", 0.3545, 0.3427, 0.0039], ["S", 0.3537, 0.3424, 0.1118], ["Mo", 0.8538, 0.0092, 0.0581], ["S", 0.521, 0.6769, 0.0041], ["S", 0.5209, 0.677, 0.1114], ["Mo", 0.6878, 0.1764, 0.0586], ["S", 0.3541, 0.843, 0.004], ["S", 0.3547, 0.8432, 0.1122], ["Mo", 0.8547, 0.5099, 0.0583], ["S", 0.5215, 0.1764, 0.0042], ["S", 0.5207, 0.1764, 0.1123], ["Mo", 0.0211, 0.8427, 0.0582], ["S", 0.6883, 0.5094, 0.0041], ["S", 0.6881, 0.5098, 0.1122], ["Mo", 0.021, 0.3429, 0.0582], ["S", 0.6883, 0.0114, 0.0043], ["S", 0.6878, 0.0094, 0.1125], ["Si", 0.8422, 0.4918, 0.2701], ["O", 0.276, 0.8791, 0.5468], ["Si", 0.5622, 0.7703, 0.7132], ["O", 0.5612, 0.0931, 0.5561], ["O", 0.9191, 0.1581, 0.4173], ["B", 0.6226, 0.4169, 0.3926], ["O", 0.1089, 0.847, 0.763], ["O", 0.5537, 0.4708, 0.6317], ["B", 0.0343, 0.5128, 0.8179], ["B", 0.2148, 0.804, 0.3498], ["Si", 0.0043, 0.0866, 0.4388], ["B", 0.4158, 0.2274, 0.3491], ["B", 0.4219, 0.9047, 0.7019], ["O", 0.6499, 0.7191, 0.5874], ["O", 0.0202, 0.5907, 0.4624], ["O", 0.9331, 0.8465, 0.2996], ["O", 0.1984, 0.0274, 0.7059], ["O", 0.6813, 0.9084, 0.74], ["B", 0.4258, 0.3606, 0.6437], ["O", 0.9298, 0.7065, 0.4048], ["B", 0.4072, 0.2284, 0.5162], ["O", 0.8815, 0.6829, 0.7956], ["O", 0.9275, 0.4799, 0.6893], ["O", 0.7128, 0.4449, 0.4308], ["O", 0.8887, 0.3523, 0.4821], ["B", 0.0176, 0.9174, 0.5839], ["O", 0.5305, 0.2883, 0.3779], ["O", 0.1799, 0.4146, 0.5048], ["O", 0.2938, 0.1238, 0.2517], ["O", 0.9756, 0.812, 0.6969], ["O", 0.435, 0.6936, 0.8889], ["O", 0.4761, 0.8497, 0.5523], ["O", 0.7042, 0.9919, 0.5779], ["O", 0.7642, 0.3207, 0.552], ["O", 0.6521, 0.6384, 0.792], ["Si", 0.738, 0.944, 0.7932], ["O", 0.7331, 0.5107, 0.2387], ["O", 0.9038, 0.9353, 0.5886], ["O", 0.5139, 0.4325, 0.2886], ["O", 0.2664, 0.6759, 0.5195], ["B", 0.624, 0.2326, 0.5459], ["Si", 0.1709, 0.5232, 0.5406], ["B", 0.4099, 0.8848, 0.2928], ["O", 0.3163, 0.2671, 0.3521], ["O", 0.3363, 0.0975, 0.4969], ["O", 0.6769, 0.7055, 0.2662], ["B", 0.3534, 0.0678, 0.2789], ["O", 0.997, 0.3095, 0.8952], ["O", 0.2466, 0.4206, 0.8911], ["O", 0.6707, 0.1111, 0.303], ["O", 0.5218, 0.5193, 0.9041], ["O", 0.8179, 0.6676, 0.6389], ["O", 0.9313, 0.2304, 0.2165], ["Si", 0.3634, 0.1121, 0.6923], ["Si", 0.6592, 0.6393, 0.6335], ["O", 0.6529, 0.5497, 0.3759], ["Si", 0.5667, 0.8523, 0.8827], ["O", 0.3957, 0.8945, 0.7493], ["O", 0.3321, 0.8137, 0.3306], ["O", 0.9427, 0.6311, 0.2988], ["B", 0.7774, 0.2402, 0.3142], ["O", 0.4022, 0.9936, 0.6747], ["O", 0.8955, 0.2584, 0.3353], ["B", 0.017, 0.7223, 0.7855], ["O", 0.5341, 0.9715, 0.9001], ["B", 0.7951, 0.8272, 0.4717], ["O", 0.9346, 0.2653, 0.7297], ["O", 0.8964, 0.921, 0.4428], ["O", 0.3413, 0.3055, 0.5191], ["O", 0.4637, 0.1887, 0.737], ["O", 0.3801, 0.9833, 0.8281], ["Si", 0.1856, 0.3678, 0.6161], ["O", 0.1333, 0.1197, 0.4036], ["B", 0.8857, 0.3833, 0.5281], ["O", 0.128, 0.8589, 0.4689], ["O", 0.5088, 0.5161, 0.2041], ["Si", 0.0702, 0.7316, 0.4322], ["Si", 0.1809, 0.2743, 0.5213], ["Si", 0.7666, 0.6123, 0.4191], ["O", 0.0072, 0.4735, 0.551], ["Si", 0.8397, 0.2491, 0.7752], ["O", 0.8392, 0.8758, 0.8005], ["B", 0.9377, 0.3431, 0.2235], ["B", 0.1959, 0.2337, 0.3742], ["B", 0.9459, 0.7774, 0.6515], ["O", 0.5421, 0.2875, 0.532], ["O", 0.4672, 0.8202, 0.6843], ["O", 0.7299, 0.6878, 0.4604], ["O", 0.3726, 0.9597, 0.264], ["B", 0.5821, 0.9829, 0.563], ["O", 0.7712, 0.9608, 0.3004], ["B", 0.998, 0.772, 0.3085], ["O", 0.0704, 0.1487, 0.4891], ["O", 0.1894, 0.76, 0.3948], ["B", 0.0957, 0.8978, 0.7215], ["O", 0.4034, 0.1216, 0.322], ["O", 0.0537, 0.3326, 0.6487], ["Si", 0.9371, 0.3338, 0.6801], ["O", 0.7015, 0.8681, 0.9112], ["O", 0.8221, 0.1115, 0.8015], ["B", 0.3845, 0.9433, 0.789], ["O", 0.6293, 0.7098, 0.6775], ["O", 0.1398, 0.3192, 0.3673], ["B", 0.3411, 0.804, 0.5398], ["O", 0.773, 0.2671, 0.6614], ["O", 0.2368, 0.5166, 0.5904], ["O", 0.5286, 0.8752, 0.2854], ["O", 0.1357, 0.2485, 0.5759], ["O", 0.1297, 0.8414, 0.3269], ["Si", 0.4045, 0.5384, 0.8759], ["Si", 0.2094, 0.9483, 0.5141], ["B", 0.5148, 0.6069, 0.7881], ["O", 0.0465, 0.8508, 0.6182], ["O", 0.9417, 0.4606, 0.2339], ["B", 0.7918, 0.7348, 0.7955], ["O", 0.6036, 0.8695, 0.827], ["Si", 0.6071, 0.5447, 0.2491], ["B", 0.6594, 0.9817, 0.2963], ["O", 0.7575, 0.8689, 0.5106], ["O", 0.1, 0.9685, 0.5457], ["O", 0.4691, 0.6476, 0.7501], ["O", 0.0712, 0.6414, 0.7993], ["O", 0.6748, 0.3807, 0.7074], ["B", 0.1219, 0.4115, 0.8787], ["O", 0.126, 0.5113, 0.849], ["Si", 0.8123, 0.8595, 0.2713], ["B", 0.6079, 0.2643, 0.7361], ["B", 0.9646, 0.4529, 0.4499], ["O", 0.9166, 0.3922, 0.8042], ["O", 0.3108, 0.3773, 0.6471], ["O", 0.7651, 0.355, 0.3027], ["O", 0.4067, 0.2291, 0.6522], ["O", 0.6824, 0.2193, 0.7617], ["Si", 0.9846, 0.2895, 0.3817], ["O", 0.4187, 0.526, 0.8203], ["Si", 0.7499, 0.8753, 0.5661], ["B", 0.7839, 0.3863, 0.6835], ["O", 0.8694, 0.9292, 0.221], ["O", 0.9905, 0.4237, 0.4066], ["H", 0.4255, 0.4237, 0.2972], ["H", 0.5215, 0.5943, 0.1856], ["H", 0.8983, 0.0277, 0.2172], ["H", 0.2598, 0.0761, 0.2226], ["H", 0.5261, 0.4345, 0.9011], ["H", 0.4751, 0.9883, 0.8787], ["H", 0.6965, 0.7809, 0.9198], ["H", 0.0053, 0.2475, 0.917]]}, "definitions": "The barrier for holes is the channel's valence edge less the insulator's, and that for electrons is the insulator's conduction edge less the channel's. By our own rule, the glass's valence edge passes over one filled level for every 20 anions, which in oxides usually puts it 0.2 to 0.7 eV under the highest, and with nitrogen can put it further. Its conduction edge passes over up to as many empty levels that are spread over fewer than ten atoms.", "notes_on_the_results": {"caveats": ["The barriers rest on the dipoles of the film's faces, which the potential and the assumed amount of hydrogen set, and the standard errors leave that out. The potential feels no long-range field, and nothing keeps a film unpolarised. So a stack's barriers are for the film's middle, between faces whose own can differ by up to 1 eV in the stacks that count. An insulator that is grown on a sheet may meet it quite differently, and its screening of the sheet's gap isn't included."]}, "run_times": ["r²SCAN and HSE06 on the channel in our DFT code, 2 runs (3 to 12 atoms): 8 to 30 s each on 16 vCPUs (AMD EPYC, Intel Xeon).", "melt, quench and vibrations of the glass with PET-MAD, 6 runs (127 atoms): 986 to 2,256 s each on 4 vCPUs (AMD EPYC, Intel Xeon).", "r²SCAN relaxation of the glass in our DFT code, 6 runs (127 atoms): 187 to 671 s each on 16 vCPUs (AMD EPYC).", "levels of the glass in our DFT code, once with HSE06 and twice with dielectric-dependent PBE0, 6 runs (127 atoms): 265 to 367 s each on 16 vCPUs (AMD EPYC, Intel Xeon).", "melt and quench of the film with PET-MAD, 16 runs (147 atoms): 2,147 to 4,354 s each on 4 vCPUs (AMD EPYC).", "relaxation of the sheet on the film with PET-MAD and D3, 16 runs (183 atoms): 515 to 844 s each on 4 vCPUs (AMD EPYC).", "r²SCAN+rVV10 relaxation of the stack in our DFT code, 16 runs (183 atoms): 61 to 147 s each on 16 vCPUs (AMD EPYC, Intel Xeon)."]}